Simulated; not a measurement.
{"material": "amorphous Sb₅₅In₁₃Se₃₂", "nominal_atomic_percent": {"In": 13.0, "Sb": 55.0, "Se": 32.0}, "how_its_cells_were_made": "A learned potential (a NEP) cooled 6 melts of about 100 atoms (starting temperature 1200 K) at 2.1 K/ps, under 0.3 GPa, and another, PET-MAD, annealed them. VASP, in r²SCAN+rVV10 without spin, then relaxed each glass's atoms and volume at 0 K. The melts were cooled under a load, which was chosen to bring six trial glasses near their measured densities. So fast a quench leaves more disorder than a real glass has, and the composition may really crystallise or unmix.", "remarks": ["Some of these results are doubtful; see the notes after them."], "cell": "Number 1 of 5. One cell's values scatter about the glass's.", "atoms_in_the_cell": {"In": 13, "Sb": 55, "Se": 32}, "structure": {"method": "A learned potential's quench, last relaxed in r²SCAN+rVV10 by our DFT code.", "cubic_cell_side_angstrom": 14.489, "positions_angstrom": {"In": [[3.6, 12.6, 7.65], [13.16, 4.79, 4.39], [5.14, 6.67, 3.54], [12.49, 2.46, 0.72], [12.94, 6.7, 0.76], [5.47, 3.08, 2.44], [5.93, 4.93, 11.71], [13.57, 14.48, 10.58], [0.78, 12.7, 2.98], [6.31, 7.64, 8.89], [10.37, 12.68, 7.67], [4.64, 13.51, 11.49], [2.2, 1.45, 3.15]], "Sb": [[6.86, 9.78, 1.47], [8.85, 11.42, 4.43], [7.87, 3.51, 9.84], [11.44, 5.1, 11.71], [13.35, 2.94, 8.79], [1.54, 7.13, 8.95], [4.89, 10.58, 3.6], [8.71, 12.18, 1.65], [0.25, 2.53, 6.23], [9.69, 12.64, 12.14], [11.95, 11.62, 10.65], [10.45, 9.17, 10.04], [0.34, 10.71, 8.94], [0.47, 7.6, 4.05], [7.93, 10.0, 11.22], [7.25, 3.76, 6.97], [2.62, 4.68, 14.11], [10.65, 8.73, 3.38], [10.79, 0.84, 12.42], [14.43, 14.12, 6.34], [1.19, 14.2, 14.12], [2.92, 2.42, 7.42], [2.58, 2.08, 10.28], [6.31, 13.05, 13.73], [9.06, 8.28, 13.99], [8.42, 13.53, 9.66], [9.94, 1.49, 9.7], [8.42, 5.76, 1.26], [10.14, 4.14, 14.03], [0.9, 4.5, 10.03], [1.57, 10.48, 11.65], [10.79, 14.46, 1.36], [11.61, 4.89, 7.49], [11.67, 7.66, 12.87], [2.71, 9.87, 7.33], [4.05, 5.0, 6.74], [0.02, 4.67, 12.75], [8.3, 2.04, 13.39], [10.69, 10.26, 0.82], [13.46, 10.68, 12.95], [6.62, 10.51, 8.68], [11.74, 0.16, 4.13], [11.95, 8.45, 6.08], [9.65, 5.78, 9.41], [5.08, 0.51, 7.09], [3.15, 7.34, 13.0], [8.12, 6.5, 6.97], [1.44, 10.21, 4.82], [5.45, 1.18, 9.84], [13.38, 10.98, 5.87], [2.83, 8.61, 1.13], [9.75, 9.85, 7.32], [10.0, 2.65, 6.63], [8.77, 1.95, 1.76], [4.77, 13.57, 1.64]], "Se": [[3.37, 3.53, 3.98], [12.24, 0.06, 7.79], [6.9, 4.83, 3.92], [3.91, 3.18, 12.38], [6.33, 4.3, 0.18], [11.06, 6.31, 2.65], [5.06, 8.55, 5.28], [6.74, 0.76, 2.9], [2.5, 6.5, 2.7], [2.6, 13.81, 4.6], [13.63, 8.23, 8.69], [12.76, 11.82, 3.46], [5.38, 7.52, 1.04], [14.06, 4.47, 1.62], [14.07, 2.13, 13.01], [9.43, 13.93, 5.35], [8.18, 8.53, 3.89], [1.54, 5.93, 6.53], [14.35, 8.75, 1.72], [13.32, 13.07, 13.98], [4.44, 11.31, 9.99], [6.99, 7.44, 11.5], [1.93, 13.34, 11.74], [5.44, 10.62, 13.83], [1.24, 13.62, 8.54], [14.32, 0.77, 2.37], [3.66, 1.33, 0.92], [6.39, 12.11, 5.02], [11.01, 2.83, 4.17], [4.35, 5.84, 9.21], [0.8, 7.74, 11.93], [2.27, 12.09, 0.89]]}}, "density": {"method": "The volume that VASP's r²SCAN+rVV10 gave after the learned potential's quench.", "known_error": "It was about 4% under the measured density in 32 chalcogenide glasses and films.", "g_per_cm3": 5.85}, "thermal_conductivity": {"method": "Calculated by the harmonic theory of Allen and Feldman, in r²SCAN+rVV10 without spin, by our plane-wave PAW DFT code. That relaxed the cell's atoms again at its volume, to 0.003 eV/Å, and found its force constants by perturbation theory, at 300 eV and Γ. They were interpolated to 4×4×4 wavevectors. The long-ranged forces of the Born charges are left out in this cell, where the filled and empty levels at that k-point, which may be a defect's, lie within 0.5 eV, and the levels there are smeared by 0.05 eV. A mode's diffusivity sums its couplings to the others by the heat flux, and we gave that sum's delta function a Gaussian's standard deviation of 0.33 meV, which is four spacings of the lower half of the modes. The modes have Bose–Einstein statistics, and the structure is frozen at every temperature. Anharmonicity, the long free paths of sound waves, any electrons' heat and a film's interfaces are left out.", "known_error": "It usually reads low, and it failed its check on changes. For about 35 chalcogenide glasses and films at room temperature, it gave a median of about 0.75 of the measured value, and 0.6 to 1.15 for eight in ten. Most bulk selenides read about 0.7, as did Ge₂Sb₂Te₅, the best-measured film, while one laboratory's films and two Te-rich glasses mostly read high. It followed the changes among bulk Ge–Ga–Se glasses, but among like tellurides it did worse than assuming none. Other temperatures are unchecked, and many such glasses soften or crystallise below 600 K.", "at_300_k_w_per_m_k": 0.178, "along_x_y_and_z_at_300_k_w_per_m_k": [0.176, 0.198, 0.16], "by_temperature_w_per_m_k": {"100 K": 0.164, "150 K": 0.172, "200 K": 0.176, "250 K": 0.177, "300 K": 0.178, "400 K": 0.179, "500 K": 0.179, "600 K": 0.179}}, "notes_on_the_results": {"remarks": ["5 of the 6 melts showed Bragg peaks at first, and ended amorphous only when cooled again, faster.", "1 of the 6 melts ended with crystallites or stacked layers, and is left out."]}, "run_times": ["r²SCAN+rVV10 relaxation, perturbation theory and Allen–Feldman sums in our DFT code (100 atoms): 919 s on 16 vCPUs (AMD EPYC)."]}